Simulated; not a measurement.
{"formula": "Zr6VBi2", "space_group": "P-62m", "property": "altermagnetism and spin splitting", "method": {"name": "r²SCAN", "program": "dft", "known_error": "Its classing of a given order agreed with a second analysis for all 137 antiferromagnets in our tests, so it is as sure as the calculated order and structure."}, "notes": ["The values leave out spin–orbit coupling.", "The remaining notes are on the crystal's structure and ground state.", "r²SCAN can give a metal moments that are too large, or that the real one lacks, and can choose the wrong order."], "caution": "The crystal's structure or ground state is in some doubt; see the notes after the results.", "values": {"is_altermagnet": false, "largest_spin_moment_within_a_sphere_μB": 1.3}, "structure": {"cell": {"a": 7.901, "c": 3.803}, "sites": [["Zr", "3f", 0.3918, 0, 0], ["Zr", "3g", 0.7601, 0, 0.5], ["V", "1a", 0, 0, 0], ["Bi", "2d", "1/3", "2/3", 0.5]], "relaxed_in": "r²SCAN", "starting_structure": "a calculated one from the Open Quantum Materials Database"}, "ground_state": {"method": "r²SCAN", "program": "dft", "energy_above_hull_meV_per_atom": 0, "magnetic_order": "antiferromagnetic"}, "notes_on_the_results": {"notes": ["In the calculated order, spins are opposed in all of the V–V pairs at 3.80 Å. The real crystal's pattern can be another.", "It isn't an altermagnet, since a translation takes one spin's atoms to the other's, which makes the two spins' bands the same at every k-point. None of the orders that were searched is one.", "The remaining notes are on the crystal's structure and ground state.", "In its magnetic order, a distortion strains the crystal by up to 0.8% and shifts atoms by up to 0.08 Å, which is averaged out in the structure that is given."]}}